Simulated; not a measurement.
{"formula": "Pt3Si4", "space_group": "C2/m", "property": "Raman spectrum", "method": {"name": "harmonic modes at Γ, from force constants by perturbation theory in r²SCAN", "program": "The DFT code, with our own scripts for the modes and their symmetries", "known_error": "In our tests on 8 metals, half of 23 measured Raman lines were met within 2.1%, but three were 13 to 15% off; none of those crystals had an imaginary mode at Γ."}, "notes": ["Only a few kinds of bond are examined in naming a mode's motion, so it may also stretch others.", "The lines' areas aren't calculated.", "The k-points can move a metal's low modes far: in our tests a denser mesh raised one by half in one metal, and made a large imaginary one real in another.", "The values leave out spin–orbit coupling."], "caution": "Some of these results are doubtful; see the notes after them.", "structure": {"cell": {"a": 6.71, "b": 3.838, "c": 8.921, "beta": 103.11}, "sites": [["Pt", "2a", 0, 0, 0], ["Pt", "4i", 0.1215, 0, 0.3087], ["Si", "4i", 0.1839, 0, 0.5875], ["Si", "4i", 0.3812, 0, 0.1399]], "relaxed_in": "r²SCAN", "starting_structure": "a calculated one from the Alexandria database"}, "values": {"lines_allowed_by_symmetry": 9, "strongest_line_cm-1": null, "strongest_line_percent_of_area": null, "strongest_line_efficiency_1e-9_per_cm_per_sr": null, "total_efficiency_1e-9_per_cm_per_sr": null, "lines": [{"frequency_cm-1": 35, "symmetry": "Ag", "kinetic_energy_and_motion": "Pt 94%"}, {"frequency_cm-1": 51, "symmetry": "Bg", "kinetic_energy_and_motion": "Pt 94%"}, {"frequency_cm-1": 149, "symmetry": "Ag", "kinetic_energy_and_motion": "Pt 89%"}, {"frequency_cm-1": 181, "symmetry": "Ag", "kinetic_energy_and_motion": "Si 90%"}, {"frequency_cm-1": 253, "symmetry": "Bg", "kinetic_energy_and_motion": "Si 100%; stretches Pt–Si"}, {"frequency_cm-1": 279, "symmetry": "Ag", "kinetic_energy_and_motion": "Si 99%; stretches Pt–Si"}, {"frequency_cm-1": 326, "symmetry": "Ag", "kinetic_energy_and_motion": "Si 98%"}, {"frequency_cm-1": 356, "symmetry": "Bg", "kinetic_energy_and_motion": "Si 94%"}, {"frequency_cm-1": 375, "symmetry": "Ag", "kinetic_energy_and_motion": "Si 95%"}], "optical_modes_by_where_symmetry_allows_them": {"Raman": "6Ag + 3Bg", "infrared": "3Au + 6Bu"}}, "ground_state": {"method": "r²SCAN", "program": "dft", "energy_above_hull_meV_per_atom": 53, "magnetic_order": "none"}, "notes_on_the_results": {"notes": ["In r²SCAN the crystal has no gap, so any laser would be in resonance.", "An imaginary frequency means that in r²SCAN the crystal would distort along that vibration. Moving the atoms along the vibration at 37i cm⁻¹ would lower the space group to C2.", "An imaginary mode, Au at 37i cm⁻¹, isn't Raman-active, and so isn't among the lines.", "Its harmonic spectrum, by frozen waves, has a mode of 38i cm⁻¹ at Γ, so the crystal may distort at 0 K, and all of this is for the undistorted structure."]}, "run_times": {"this_property": ["r²SCAN DFPT Γ-point phonons with their ground state (7 atoms, 768 k-points): 14 min on 16 vCPUs (Intel Xeon)."]}}